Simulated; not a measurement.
{"formula": "MgCu2", "space_group": "Fd-3m", "property": "sound speeds, the Debye temperature, and rough estimates of the thermal conductivity", "method": {"name": "Christoffel's equation for sound, starting from the crystal as relaxed in r²SCAN", "program": "VASP 6.6.1", "run_in": "r²SCAN", "by_quantity": ["Debye temperature, longitudinal speed of sound, transverse speed of sound: r²SCAN, from the elastic constants"], "in_general": "The elastic constants, from strained cells in the ground state's own method, give the speeds and the Debye temperature. Cahill's model gives the conductivity of a glass, and Slack's formula a rough one for the crystal, with no scattering calculated and the anharmonicity guessed from Poisson's ratio. In our test on 51 measured crystals, with r²SCAN's elastic constants, Slack's was typically off by a factor of 2.6, either way. The ground state's own program gives the stresses. Our own scripts fit the elastic constants to them, and apply the published formulas.", "as_run": ["The strained cells have a Gaussian smearing of 0.1 eV, on a k-mesh whose supercell is about 100 Å across."]}, "structure": {"origin_choice": 2, "cell": {"a": 6.961}, "sites": [["Mg", "8a", 0.125, 0.125, 0.125], ["Cu", "16d", 0.5, 0.5, 0.5]], "relaxed_in": "r²SCAN", "starting_structure": "a measured one from the Crystallography Open Database"}, "values": {"longitudinal_sound_speed_of_a_polycrystal_in_km/s": 5.13, "shear_sound_speed_of_a_polycrystal_in_km/s": 2.61, "Debye_mean_of_the_sound_speeds_in_km/s": 2.92, "highest_sound_speed_in_any_direction_in_km/s": 5.29, "lowest_sound_speed_in_any_direction_in_km/s": 2.3, "acoustic_impedance_of_a_polycrystal_in_MRayl": 30.6, "Debye_temperature_from_the_elastic_constants_in_K": 360, "least_lattice_thermal_conductivity_at_300_K_by_Cahill's_model_in_W/(m_K)": 0.89, "lattice_thermal_conductivity_at_300_K_by_Slack's_formula_in_W/(m_K)": null}, "notes_on_the_results": {"notes": ["Sound, from the elastic constants by VASP's r²SCAN: in a polycrystal 5.13 km/s lengthwise and 2.61 in shear, from a bulk modulus of 102 GPa, a shear modulus of 40.7 GPa and a density of 5.96 g/cm³. Its acoustic impedance is 30.6 MRayl.", "The three waves' speeds in km/s are 4.93, 2.84 and 2.84 along a. Over all directions they range from 2.30 to 5.29.", "Debye temperature: 360 K, from a mean speed of 2.92 km/s, which is over the single crystal's directions and weights the slowest waves most.", "Cahill's model gives 0.89 W/(m K) at 300 K for the conductivity that its lattice would have as a glass, which is roughly the least that it could have.", "In r²SCAN it is a metal, whose electrons carry and scatter heat, so Slack's estimate is left out.", "The strained cells have a Gaussian smearing of 0.1 eV, on a k-mesh whose supercell is about 100 Å across. A Gaussian smearing of 0.1 eV, as here, can hide a softness that comes from flat bands at the Fermi level, and this calculation tests neither that width nor its k-mesh."]}, "run_times": {"this_calculation": ["The learned potential PET-OMat, finite-difference Hessian to precondition DFT's relaxation, 2 runs (6 atoms): 6 s each on 4 vCPUs (AMD EPYC).", "VASP, r²SCAN relaxation in a fixed cell for the elastic constants, 2 runs (6 atoms, 21×21×21 k-mesh, 2 steps): 13 to 14 min each on 32 vCPUs.", "Together these used 15 vCPU-hours."]}}